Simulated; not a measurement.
{"series": "one dangling bond's passivants (at H162, a dangling bond on Si, backed by two C and one N) in a stack of nitrided SiO₂ on 4H-SiC(11-20), by the passivant", "what_changes": "the passivant", "about": "These values are gathered from the members' own records, and the series may have further members that aren't given here. A pair of members is compared in the methods that have both. The methods disagree on it if two put it in opposite orders, each by more than any stated margin, and it's otherwise too close to tell if one is within that margin. Signs are counted likewise. A percentage is null where the mean size is within the margin. Agreement between methods doesn't show that they're right.", "quantities": [{"quantity": "the energy that passivation takes up, in eV, with atoms exchanged with their elements and the Fermi level at mid-gap in 4H-SiC", "methods_and_checks": ["Plane-wave PAW DFT, with waves that fade out about a cutoff of 510 eV and end at 561, the one k-point (¼, ¼, ¼) and 0.01 eV of Gaussian smearing. The meta-GGA r²SCAN and the screened hybrid HSE06 each relaxed all the atoms, at a fixed lattice. The learned potential PET-MAD proposed the forms. Each defect is in its lowest held charge, and a group such as OH is whole unless a note says otherwise. A layer's band edges are calculated apart, in the same functional on a k-mesh, and lined up by the potential at its inner atoms. They are the bulk material's, and lack a thin layer's confinement, though a monolayer's are those of the lone sheet. A crystal's have r²SCAN's shift from spin–orbit coupling, which nothing else has, and a glass's lie in the tails of its bands. Against 10 measured activation energies of H₂'s reaction with dangling bonds and of the H's loss, with zero-point terms, HSE06 was 0.35 eV off on average (16% of their size). That missed our marks, but beat predicting no change between like cases. The others' mean misses were: HISS 0.36 eV (17%), r²SCAN 0.39 eV (18%). At the Si and Ge of a channel, its barriers counted from H₂ in the gas were on average 0.33 eV too low (21%), and its energies to free an H atom 0.48 eV too high (18%). Some of the measured barriers count from H₂ dissolved in the oxide, which could move that first error by 0.1 eV (6%) either way. Those are all in Si, SiGe, SiC or SiO₂, and no other material's, passivant's or step's energy was checked. r²SCAN's anharmonic X–H stretches were on average 2.6% from 12 measured ones, some of them on free surfaces. That failed our check, as it did no better between like cases than predicting no change. Against 10 measured levels of dangling bonds at Si and SiC under SiO₂, HSE06 was 0.58 eV off on average (28% of the gap). That failed our check, as it did no better between like cases than predicting no change. On Si its +1/0 levels were on average 0.31 eV too low (28%), and its 0/−1 levels 0.13 eV too high (12%). On SiC those of a C adatom over a second-layer C, which may not be the measured centre, were 2.01 eV too high (62%). On the hollow site, which was tried afterwards, its +1/0 level was 0.43 eV too low (13%), and its 0/−1 level 0.92 eV too high (28%). Against 46 measured levels of main-group defects in bulk crystals, placed in the middle of such stacks' channels, HSE06 gave a value for 43, and was 0.13 eV off on average (7% of the gap). That missed our marks, but beat predicting no change between like cases. Against 24 measured levels of transition metals placed likewise, HSE06 was 0.18 eV off on average (13% of the gap). That passed our check. Against 9 measured levels in insulators, which are less surely assigned, HSE06 gave a value for 7, and was 0.54 eV off on average (8% of the insulator's calculated gap), mostly too low. That missed our marks, but beat predicting no change between like cases. Against 36 measured valence offsets at insulators, HSE06 was 0.73 eV off on average (36% of their size), mostly too low. That missed our marks, but beat predicting no change between like cases. HSE06's isotropic hyperfine couplings were a median of 22% from 9 measured ones. That missed our marks, but beat predicting no change between like cases."], "members": [{"member": "B in place of the Si", "HSE06": -0.44, "HISS": -0.31, "r²SCAN": -0.33}, {"member": "Cl", "note": "The stack was built round an H atom at this site, so a larger passivant may have less room than one that was there as the insulator grew. With the passivant: In HSE06 these atoms have left their sites in the clean stack, by up to 4.1 Å: in charge 0, Si183, O228, O235 and O244. The energies and levels of such a charge include that rearrangement.", "HSE06": -3.23, "HISS": -3.65, "r²SCAN": -3.37}, {"member": "F", "note": "The stack was built round an H atom at this site, so a larger passivant may have less room than one that was there as the insulator grew.", "HSE06": -5.8, "HISS": -6.07, "r²SCAN": -5.89}, {"member": "H", "HSE06": -1.68, "HISS": -1.76, "r²SCAN": -1.63}, {"member": "NH₂", "note": "The stack was built round an H atom at this site, so a larger passivant may have less room than one that was there as the insulator grew.", "HSE06": -2.99, "HISS": -3.25, "r²SCAN": -3.06}, {"member": "OH", "note": "The stack was built round an H atom at this site, so a larger passivant may have less room than one that was there as the insulator grew.", "HSE06": -5.11, "HISS": -5.39, "r²SCAN": -5.18}, {"member": "P in place of the Si", "HSE06": -0.05, "HISS": 0.02, "r²SCAN": 0.08}, {"member": "SH", "note": "The stack was built round an H atom at this site, so a larger passivant may have less room than one that was there as the insulator grew.", "HSE06": -1.87, "HISS": -2.1, "r²SCAN": -1.95}, {"member": "Sb in place of the Si", "HSE06": 0.45, "HISS": 0.5, "r²SCAN": 0.44}], "agreement": {"margin": 0.05, "all methods": {"on_each_member's_sign": {"agree": 8, "disagree": 0, "too_close_to_tell": 1}, "on_each_pair's_order": {"agree": 36, "disagree": 0}}, "HISS against HSE06": {"on_each_member's_sign": {"agree": 8, "disagree": 0, "too_close_to_tell": 1}, "on_each_pair's_order": {"agree": 36, "disagree": 0}, "mean_difference": -0.143, "mean_absolute_difference_as_percent_of_the_mean_size": 8.3, "mean_absolute_difference_in_changes_between_members_as_percent_of_their_mean_size": 8.6}, "r²SCAN against HSE06": {"on_each_member's_sign": {"agree": 8, "disagree": 0, "too_close_to_tell": 1}, "on_each_pair's_order": {"agree": 36, "disagree": 0}, "mean_difference": -0.0189, "mean_absolute_difference_as_percent_of_the_mean_size": 3.5, "mean_absolute_difference_in_changes_between_members_as_percent_of_their_mean_size": 4.2}}}, {"quantity": "the level 0/−1 with the passivant, in eV over the valence edge of 4H-SiC", "methods_and_checks": ["Plane-wave PAW DFT, with waves that fade out about a cutoff of 510 eV and end at 561, the one k-point (¼, ¼, ¼) and 0.01 eV of Gaussian smearing. The meta-GGA r²SCAN and the screened hybrid HSE06 each relaxed all the atoms, at a fixed lattice. The learned potential PET-MAD proposed the forms. Each defect is in its lowest held charge, and a group such as OH is whole unless a note says otherwise. A layer's band edges are calculated apart, in the same functional on a k-mesh, and lined up by the potential at its inner atoms. They are the bulk material's, and lack a thin layer's confinement, though a monolayer's are those of the lone sheet. A crystal's have r²SCAN's shift from spin–orbit coupling, which nothing else has, and a glass's lie in the tails of its bands. Against 10 measured activation energies of H₂'s reaction with dangling bonds and of the H's loss, with zero-point terms, HSE06 was 0.35 eV off on average (16% of their size). That missed our marks, but beat predicting no change between like cases. The others' mean misses were: HISS 0.36 eV (17%), r²SCAN 0.39 eV (18%). At the Si and Ge of a channel, its barriers counted from H₂ in the gas were on average 0.33 eV too low (21%), and its energies to free an H atom 0.48 eV too high (18%). Some of the measured barriers count from H₂ dissolved in the oxide, which could move that first error by 0.1 eV (6%) either way. Those are all in Si, SiGe, SiC or SiO₂, and no other material's, passivant's or step's energy was checked. r²SCAN's anharmonic X–H stretches were on average 2.6% from 12 measured ones, some of them on free surfaces. That failed our check, as it did no better between like cases than predicting no change. Against 10 measured levels of dangling bonds at Si and SiC under SiO₂, HSE06 was 0.58 eV off on average (28% of the gap). That failed our check, as it did no better between like cases than predicting no change. On Si its +1/0 levels were on average 0.31 eV too low (28%), and its 0/−1 levels 0.13 eV too high (12%). On SiC those of a C adatom over a second-layer C, which may not be the measured centre, were 2.01 eV too high (62%). On the hollow site, which was tried afterwards, its +1/0 level was 0.43 eV too low (13%), and its 0/−1 level 0.92 eV too high (28%). Against 46 measured levels of main-group defects in bulk crystals, placed in the middle of such stacks' channels, HSE06 gave a value for 43, and was 0.13 eV off on average (7% of the gap). That missed our marks, but beat predicting no change between like cases. Against 24 measured levels of transition metals placed likewise, HSE06 was 0.18 eV off on average (13% of the gap). That passed our check. Against 9 measured levels in insulators, which are less surely assigned, HSE06 gave a value for 7, and was 0.54 eV off on average (8% of the insulator's calculated gap), mostly too low. That missed our marks, but beat predicting no change between like cases. Against 36 measured valence offsets at insulators, HSE06 was 0.73 eV off on average (36% of their size), mostly too low. That missed our marks, but beat predicting no change between like cases. HSE06's isotropic hyperfine couplings were a median of 22% from 9 measured ones. That missed our marks, but beat predicting no change between like cases."], "members": [{"member": "B in place of the Si", "HSE06": 3.44, "HISS": 3.89, "TASK": 3.28, "r²SCAN": 2.96}, {"member": "P in place of the Si", "note": "In HSE06 these two charges are never the lowest together.", "HSE06": 4.18, "HISS": 4.63, "TASK": 3.89, "r²SCAN": 3.6}, {"member": "Sb in place of the Si", "HSE06": 3.88, "HISS": 4.33, "TASK": 3.62}], "agreement": {"margin": 0.05, "HISS against HSE06": {"on_each_member's_sign": {"agree": 3, "disagree": 0}, "on_each_pair's_order": {"agree": 3, "disagree": 0}, "mean_difference": 0.45, "mean_absolute_difference_as_percent_of_the_mean_size": 11.7, "mean_absolute_difference_in_changes_between_members_as_percent_of_their_mean_size": 0.0}, "TASK against HSE06": {"on_each_member's_sign": {"agree": 3, "disagree": 0}, "on_each_pair's_order": {"agree": 3, "disagree": 0}, "mean_difference": -0.237, "mean_absolute_difference_as_percent_of_the_mean_size": 6.2, "mean_absolute_difference_in_changes_between_members_as_percent_of_their_mean_size": 17.6}, "r²SCAN against HSE06": {"on_each_member's_sign": {"agree": 2, "disagree": 0}, "on_each_pair's_order": {"agree": 1, "disagree": 0}, "mean_difference": -0.53, "mean_absolute_difference_as_percent_of_the_mean_size": 13.9, "mean_absolute_difference_in_changes_between_members_as_percent_of_their_mean_size": 13.5}}}, {"quantity": "the level −1/−2 with the passivant, in eV over the valence edge of 4H-SiC", "methods_and_checks": ["Plane-wave PAW DFT, with waves that fade out about a cutoff of 510 eV and end at 561, the one k-point (¼, ¼, ¼) and 0.01 eV of Gaussian smearing. The meta-GGA r²SCAN and the screened hybrid HSE06 each relaxed all the atoms, at a fixed lattice. The learned potential PET-MAD proposed the forms. Each defect is in its lowest held charge, and a group such as OH is whole unless a note says otherwise. A layer's band edges are calculated apart, in the same functional on a k-mesh, and lined up by the potential at its inner atoms. They are the bulk material's, and lack a thin layer's confinement, though a monolayer's are those of the lone sheet. A crystal's have r²SCAN's shift from spin–orbit coupling, which nothing else has, and a glass's lie in the tails of its bands. Against 10 measured activation energies of H₂'s reaction with dangling bonds and of the H's loss, with zero-point terms, HSE06 was 0.35 eV off on average (16% of their size). That missed our marks, but beat predicting no change between like cases. The others' mean misses were: HISS 0.36 eV (17%), r²SCAN 0.39 eV (18%). At the Si and Ge of a channel, its barriers counted from H₂ in the gas were on average 0.33 eV too low (21%), and its energies to free an H atom 0.48 eV too high (18%). Some of the measured barriers count from H₂ dissolved in the oxide, which could move that first error by 0.1 eV (6%) either way. Those are all in Si, SiGe, SiC or SiO₂, and no other material's, passivant's or step's energy was checked. r²SCAN's anharmonic X–H stretches were on average 2.6% from 12 measured ones, some of them on free surfaces. That failed our check, as it did no better between like cases than predicting no change. Against 10 measured levels of dangling bonds at Si and SiC under SiO₂, HSE06 was 0.58 eV off on average (28% of the gap). That failed our check, as it did no better between like cases than predicting no change. On Si its +1/0 levels were on average 0.31 eV too low (28%), and its 0/−1 levels 0.13 eV too high (12%). On SiC those of a C adatom over a second-layer C, which may not be the measured centre, were 2.01 eV too high (62%). On the hollow site, which was tried afterwards, its +1/0 level was 0.43 eV too low (13%), and its 0/−1 level 0.92 eV too high (28%). Against 46 measured levels of main-group defects in bulk crystals, placed in the middle of such stacks' channels, HSE06 gave a value for 43, and was 0.13 eV off on average (7% of the gap). That missed our marks, but beat predicting no change between like cases. Against 24 measured levels of transition metals placed likewise, HSE06 was 0.18 eV off on average (13% of the gap). That passed our check. Against 9 measured levels in insulators, which are less surely assigned, HSE06 gave a value for 7, and was 0.54 eV off on average (8% of the insulator's calculated gap), mostly too low. That missed our marks, but beat predicting no change between like cases. Against 36 measured valence offsets at insulators, HSE06 was 0.73 eV off on average (36% of their size), mostly too low. That missed our marks, but beat predicting no change between like cases. HSE06's isotropic hyperfine couplings were a median of 22% from 9 measured ones. That missed our marks, but beat predicting no change between like cases."], "members": [{"member": "B in place of the Si", "HSE06": 3.87, "HISS": 4.37, "TASK": 3.55, "r²SCAN": 3.44}, {"member": "P in place of the Si", "note": "In HSE06 these two charges are never the lowest together.", "HSE06": 3.7, "HISS": 4.13, "TASK": 3.33, "r²SCAN": 3.25}, {"member": "Sb in place of the Si", "HSE06": 4.0, "HISS": 4.42, "TASK": 3.7}], "agreement": {"margin": 0.05, "HISS against HSE06": {"on_each_member's_sign": {"agree": 3, "disagree": 0}, "on_each_pair's_order": {"agree": 2, "disagree": 0, "too_close_to_tell": 1}, "mean_difference": 0.45, "mean_absolute_difference_as_percent_of_the_mean_size": 11.7, "mean_absolute_difference_in_changes_between_members_as_percent_of_their_mean_size": 26.7}, "TASK against HSE06": {"on_each_member's_sign": {"agree": 3, "disagree": 0}, "on_each_pair's_order": {"agree": 3, "disagree": 0}, "mean_difference": -0.33, "mean_absolute_difference_as_percent_of_the_mean_size": 8.6, "mean_absolute_difference_in_changes_between_members_as_percent_of_their_mean_size": 23.3}, "r²SCAN against HSE06": {"on_each_member's_sign": {"agree": 2, "disagree": 0}, "on_each_pair's_order": {"agree": 1, "disagree": 0}, "mean_difference": -0.44, "mean_absolute_difference_as_percent_of_the_mean_size": 11.6, "mean_absolute_difference_in_changes_between_members_as_percent_of_their_mean_size": 11.8}}}, {"quantity": "the binding energy against the free atoms or radicals, in eV, with the Fermi level at mid-gap in 4H-SiC", "methods_and_checks": ["Plane-wave PAW DFT, with waves that fade out about a cutoff of 510 eV and end at 561, the one k-point (¼, ¼, ¼) and 0.01 eV of Gaussian smearing. The meta-GGA r²SCAN and the screened hybrid HSE06 each relaxed all the atoms, at a fixed lattice. The learned potential PET-MAD proposed the forms. Each defect is in its lowest held charge, and a group such as OH is whole unless a note says otherwise. A layer's band edges are calculated apart, in the same functional on a k-mesh, and lined up by the potential at its inner atoms. They are the bulk material's, and lack a thin layer's confinement, though a monolayer's are those of the lone sheet. A crystal's have r²SCAN's shift from spin–orbit coupling, which nothing else has, and a glass's lie in the tails of its bands. Against 10 measured activation energies of H₂'s reaction with dangling bonds and of the H's loss, with zero-point terms, HSE06 was 0.35 eV off on average (16% of their size). That missed our marks, but beat predicting no change between like cases. The others' mean misses were: HISS 0.36 eV (17%), r²SCAN 0.39 eV (18%). At the Si and Ge of a channel, its barriers counted from H₂ in the gas were on average 0.33 eV too low (21%), and its energies to free an H atom 0.48 eV too high (18%). Some of the measured barriers count from H₂ dissolved in the oxide, which could move that first error by 0.1 eV (6%) either way. Those are all in Si, SiGe, SiC or SiO₂, and no other material's, passivant's or step's energy was checked. r²SCAN's anharmonic X–H stretches were on average 2.6% from 12 measured ones, some of them on free surfaces. That failed our check, as it did no better between like cases than predicting no change. Against 10 measured levels of dangling bonds at Si and SiC under SiO₂, HSE06 was 0.58 eV off on average (28% of the gap). That failed our check, as it did no better between like cases than predicting no change. On Si its +1/0 levels were on average 0.31 eV too low (28%), and its 0/−1 levels 0.13 eV too high (12%). On SiC those of a C adatom over a second-layer C, which may not be the measured centre, were 2.01 eV too high (62%). On the hollow site, which was tried afterwards, its +1/0 level was 0.43 eV too low (13%), and its 0/−1 level 0.92 eV too high (28%). Against 46 measured levels of main-group defects in bulk crystals, placed in the middle of such stacks' channels, HSE06 gave a value for 43, and was 0.13 eV off on average (7% of the gap). That missed our marks, but beat predicting no change between like cases. Against 24 measured levels of transition metals placed likewise, HSE06 was 0.18 eV off on average (13% of the gap). That passed our check. Against 9 measured levels in insulators, which are less surely assigned, HSE06 gave a value for 7, and was 0.54 eV off on average (8% of the insulator's calculated gap), mostly too low. That missed our marks, but beat predicting no change between like cases. Against 36 measured valence offsets at insulators, HSE06 was 0.73 eV off on average (36% of their size), mostly too low. That missed our marks, but beat predicting no change between like cases. HSE06's isotropic hyperfine couplings were a median of 22% from 9 measured ones. That missed our marks, but beat predicting no change between like cases."], "members": [{"member": "Cl", "note": "The stack was built round an H atom at this site, so a larger passivant may have less room than one that was there as the insulator grew. With the passivant: In HSE06 these atoms have left their sites in the clean stack, by up to 4.1 Å: in charge 0, Si183, O228, O235 and O244. The energies and levels of such a charge include that rearrangement.", "HSE06": 4.54, "HISS": 4.85, "r²SCAN": 4.66}, {"member": "F", "note": "The stack was built round an H atom at this site, so a larger passivant may have less room than one that was there as the insulator grew.", "HSE06": 6.57, "HISS": 6.72, "r²SCAN": 6.75}, {"member": "H", "HSE06": 3.94, "HISS": 4.02, "r²SCAN": 3.97}, {"member": "NH₂", "note": "The stack was built round an H atom at this site, so a larger passivant may have less room than one that was there as the insulator grew.", "HSE06": 4.47, "HISS": 4.6, "r²SCAN": 4.54}, {"member": "OH", "note": "The stack was built round an H atom at this site, so a larger passivant may have less room than one that was there as the insulator grew.", "HSE06": 5.5, "HISS": 5.62, "r²SCAN": 5.63}, {"member": "SH", "note": "The stack was built round an H atom at this site, so a larger passivant may have less room than one that was there as the insulator grew.", "HSE06": 3.22, "HISS": 3.34, "r²SCAN": 3.39}], "agreement": {"margin": 0.05, "all methods": {"on_each_member's_sign": {"agree": 6, "disagree": 0}, "on_each_pair's_order": {"agree": 15, "disagree": 0}}, "HISS against HSE06": {"on_each_member's_sign": {"agree": 6, "disagree": 0}, "on_each_pair's_order": {"agree": 15, "disagree": 0}, "mean_difference": 0.152, "mean_absolute_difference_as_percent_of_the_mean_size": 3.2, "mean_absolute_difference_in_changes_between_members_as_percent_of_their_mean_size": 5.8}, "r²SCAN against HSE06": {"on_each_member's_sign": {"agree": 6, "disagree": 0}, "on_each_pair's_order": {"agree": 15, "disagree": 0}, "mean_difference": 0.117, "mean_absolute_difference_as_percent_of_the_mean_size": 2.5, "mean_absolute_difference_in_changes_between_members_as_percent_of_their_mean_size": 4.9}}}]}